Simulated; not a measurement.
{"series": "The antiphase boundary on (1 1 1), with a shift of 1/2[1 -1 0] in L1₂ crystals", "what_changes": "the crystal", "about": "These values are gathered from the members' own records, and the series may have further members that aren't given here. A pair of members is compared in the methods that have both. The methods disagree on it if two put it in opposite orders, each by more than any stated margin, and it's otherwise too close to tell if one is within that margin. Signs are counted likewise. A percentage is null where the mean size is within the margin. Agreement between methods doesn't show that they're right.", "quantities": [{"quantity": "the fault's energy, in mJ/m²", "methods_and_checks": [{"for": ["Al3Sc", "Ni3Si", "Ni3Ga", "Cu3Pd", "Cu3Pt", "Cu3Au", "Ir3Ta", "Pt3Ti"], "about": "r²SCAN relaxed a member in the DFT code, with plane waves and PAW, and any other functional is a single point on that structure, scaled to its own volume but for HSE06 and TASK. This method missed its check against measurements. On 15 faults in eight ordered metals the median error was 41% (57 mJ/m²), 13 were too high, seven of them twofold or more, and only 52 of 75 pairs were in the right order."}, {"for": ["Ni3Al", "Ni3Fe", "Pt3Co"], "about": "This method missed its check against measurements. On 15 faults in eight ordered metals the median error was 41% (57 mJ/m²), 13 were too high, seven of them twofold or more, and only 52 of 75 pairs were in the right order."}], "members": [{"member": "Al3Sc", "r2SCAN": 603.0, "PBEsol": 560.0, "RPBE": 487.0, "LDA": 609.0}, {"member": "Ni3Al"}, {"member": "Ni3Si", "r2SCAN": 543.0, "PBEsol": 552.0, "RPBE": 471.0, "LDA": 575.0}, {"member": "Ni3Fe"}, {"member": "Ni3Ga", "r2SCAN": 97.5, "PBEsol": 81.4, "RPBE": 72.0, "LDA": 72.8}, {"member": "Cu3Pd", "r2SCAN": 26.0, "PBEsol": 25.9, "RPBE": 25.3, "LDA": 25.7}, {"member": "Cu3Pt", "r2SCAN": 65.2, "PBEsol": 54.9, "RPBE": 48.4, "LDA": 59.6}, {"member": "Cu3Au", "r2SCAN": 96.3, "PBEsol": 101.0, "RPBE": 72.9, "LDA": 113.0}, {"member": "Ir3Ta", "r2SCAN": 803.0, "PBEsol": 784.0, "RPBE": 711.0, "LDA": 799.0}, {"member": "Pt3Ti", "r2SCAN": 249.0, "PBEsol": 270.0, "RPBE": 229.0, "LDA": 272.0}, {"member": "Pt3Co"}]}]}